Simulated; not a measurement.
{"formula": "SrHoInBr6", "space_group": "P-31c", "property": "effective masses", "method": {"name": "r²SCAN+rVV10 without spin–orbit coupling or phonons, as the bare bands' conductivity masses, averaged over each edge's carriers at 300 K", "program": "Our DFT code and BoltzTraP2 26.3.1", "known_error": "We have no test with 4f electrons in the core, and in our tests against HSE06 with spin–orbit coupling, r²SCAN's mean masses were 8% off for the electrons of 12 semiconductors and 13% off for the holes of nine, which were mostly too light."}, "notes": ["A carrier's mass is the harmonic mean over directions.", "The distance to the next band is the least at one k-point, among the states within 0.1 eV of the edge.", "Spin–orbit coupling on its heavy atoms can change the masses markedly.", "Real 4f levels, which are left out, can lie within the gap, and then take the place of a band edge.", "The remaining notes are on the crystal's structure and ground state.", "Ho is calculated as trivalent, with its 4f electrons held in the core, so their moment and levels are left out. Its PAW file is pslibrary's, regenerated with an added f projector that was set by agreement with VASP.", "The gap in r²SCAN+rVV10 is usually too narrow, but the 4f levels that are left out, above all Pr's and Tb's, can really lie inside a wide gap, and make the real one narrower still."], "structure": {"cell": {"a": 7.576, "c": 13.263}, "sites": [["Sr", "2c", "1/3", "2/3", 0.25], ["Ho", "2d", "2/3", "1/3", 0.25], ["In", "2b", 0, 0, 0], ["Br", "12i", 0.0255, 0.3783, 0.628]], "relaxed_in": "r²SCAN+rVV10", "starting_structure": "a calculated one from the Alexandria database"}, "values": {"electron_mass_mₑ": 1.2, "electron_masses_by_direction_mₑ": {"in the ab plane": 1.5, "along c": 0.93}, "electron_density_of_states_mass_mₑ": 2.5, "effective_density_of_conduction_states_at_300_K_per_cm3": 1e+20, "conduction_bottom_at": "M", "distance_to_the_next_conduction_band_eV": 0.07, "hole_mass_mₑ": 0.76, "hole_masses_by_direction_mₑ": {"in the ab plane": 0.77, "along c": 0.76}, "hole_density_of_states_mass_mₑ": 0.73, "effective_density_of_valence_states_at_300_K_per_cm3": 1.6e+19, "valence_top_at": "Γ", "distance_to_the_next_valence_band_eV": 0.44}, "ground_state": {"method": "r²SCAN+rVV10", "program": "our DFT code", "energy_above_hull_meV_per_atom": 39, "magnetic_order_without_4f_moments": "none"}, "run_times": {"this_property": ["Our DFT code, r²SCAN+rVV10 single point with band energies, 5 runs (18 atoms, 18 k-points): from 7 s (bands at 18 k-points) to 43 s (bands at 320 k-points) on 16 vCPUs, summing to 2.4 min.", "Our DFT code, r²SCAN+rVV10 single point with band energies (18 atoms, 18 k-points, bands at 3 k-points): 19 s on 4 vCPUs (Intel Xeon).", "BoltzTraP2, band interpolation and Boltzmann transport (18 atoms, 8 bands, 353 irreducible k-points): 8 s on 4 vCPUs (Intel Xeon).", "Together these used 40 vCPU-minutes."]}}